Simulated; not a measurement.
{"formula": "TlAgCdCl6", "space_group": "P-31c", "property": "electric field gradients and quadrupole couplings", "method": {"name": "r²SCAN+rVV10", "program": "dft", "known_error": "In our tests on 74 crystals, 83 quadrupole couplings of various elements lay typically 10% from the measured ones, and within 25% four times in five, though small ones can be far off."}, "notes": ["The gradients are for atoms at rest. Vzz is the tensor's principal value of largest size. A coupling is the size of eQVzz/h, for the isotope's tabulated quadrupole moment Q (Stone, IAEA, INDC(NDS)-0833, 2021).", "Spin–orbit coupling is left out, which can move the gradients at and beside Tl. In our tests it moved some heavy elements' by next to nothing, and Bi's in Bi₂Se₃ by over half.", "We haven't compared a gradient at Tl with measurement, so the known error doesn't cover it.", "The remaining notes are on the crystal's structure and ground state.", "r²SCAN+rVV10 puts Cu's and Ag's filled d levels too high, so such a compound's gap is typically 1 to 2 eV too narrow, and can close."], "structure": {"cell": {"a": 6.593, "c": 11.91}, "sites": [["Tl", "2c", "1/3", "2/3", 0.25], ["Ag", "2b", 0, 0, 0], ["Cd", "2d", "2/3", "1/3", 0.25], ["Cl", "12i", 0.0018, 0.3456, 0.1257]], "relaxed_in": "r²SCAN+rVV10", "starting_structure": "a calculated one from the Alexandria database"}, "values": {"sites": {"Tl": {"Vzz_1e21_V_per_m2": 1.86, "asymmetry": 0.0}, "Ag": {"Vzz_1e21_V_per_m2": -1.03, "asymmetry": 0.0}, "Cd": {"Vzz_1e21_V_per_m2": 0.72, "asymmetry": 0.0}, "Cl": {"Vzz_1e21_V_per_m2": -13.0, "asymmetry": 0.72, "Vzz_axis": "at 86° to its shortest bond (to Tl)", "isotope": "35Cl", "quadrupole_coupling_size_MHz": 25.8, "highest_NQR_line_MHz": 14.0}}}, "ground_state": {"method": "r²SCAN+rVV10", "program": "dft", "energy_above_hull_meV_per_atom": 2, "magnetic_order": "none"}, "notes_on_the_results": {"notes": ["By Löwdin's projections, Cl's p orbital along the axis of Vzz holds 1.96 electrons, and the two across it 1.77 each on average. These counts move charge from anions to cations, so they compare only between sites with like neighbours, and to about 0.03 electron. In our tests an imbalance of under 0.2 electron followed the gradient poorly."]}, "run_times": {"this_property": ["r²SCAN+rVV10 single point with electric field gradients (18 atoms, 144 k-points): 14 s on 16 vCPUs (Intel Xeon).", "r²SCAN+rVV10 single point (18 atoms, 144 k-points): 21 s on 16 vCPUs (Intel Xeon).", "Together these used 9.3 vCPU-minutes."]}}